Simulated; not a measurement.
{"formula": "La2ScSi2", "space_group": "Immm", "property": "electric field gradients and quadrupole couplings", "method": {"name": "r²SCAN", "program": "dft", "known_error": "In our tests on 74 crystals, none a known magnet or with a U, 83 quadrupole couplings lay typically 10% from the measured ones, but small ones can be far off, and in four salts with nearly degenerate d orbitals Fe's Mössbauer splittings were mostly 1.6 to 3 times too large."}, "notes": ["The gradients are for atoms at rest. Vzz is the tensor's principal value of largest size. A coupling is the size of eQVzz/h, for the isotope's tabulated quadrupole moment Q (Stone, IAEA, INDC(NDS)-0833, 2021).", "The gradients are those of the magnetic state, whose order, uneven filling of the orbitals or slight distortion can give a site a gradient or an asymmetry that the structure's symmetry forbids. Where it makes a site's atoms differ, the largest is given. An NQR line leaves out the hyperfine field of that order, which would split it.", "The remaining notes are on the crystal's structure and ground state.", "r²SCAN can give a metal moments that are too large, or that the real one lacks, and can choose the wrong order."], "caution": "Some of these results are doubtful; see the notes after them.", "structure": {"cell": {"a": 4.315, "b": 6.142, "c": 9.728}, "sites": [["La", "4i", 0, 0, 0.2952], ["Sc", "2b", 0, 0.5, 0.5], ["Si", "4g", 0, 0.2931, 0]], "relaxed_in": "r²SCAN", "starting_structure": "a calculated one from the Alexandria database"}, "values": {"sites": {"La": {"Vzz_1e21_V_per_m2": -5.35, "asymmetry": 0.25, "isotope": "139La", "quadrupole_coupling_size_MHz": 26.7, "highest_NQR_line_MHz": 5.68}, "Sc": {"Vzz_1e21_V_per_m2": 3.81, "asymmetry": 0.5, "Vzz_axis": "along c", "isotope": "45Sc", "quadrupole_coupling_size_MHz": 20.2, "highest_NQR_line_MHz": 4.23}, "Si": {"Vzz_1e21_V_per_m2": 3.47, "asymmetry": 0.64}}}, "ground_state": {"method": "r²SCAN", "program": "dft", "energy_above_hull_meV_per_atom": 29, "magnetic_order": "antiferromagnetic"}, "notes_on_the_results": {"notes": ["At La and Si, a coarser mesh of k-points may change the gradient by up to a quarter, or by 0.04 × 10²¹ V/m² where it is small.", "The remaining notes are on the crystal's structure and ground state.", "Another structure of this formula, one from the Materials Project in space group P4/mbm, lies 13 meV per atom below the crystal.", "In its magnetic order, a distortion shifts atoms by up to 0.01 Å, which is averaged out in the structure that is given."]}, "run_times": {"this_property": ["r²SCAN single point with electric field gradients, 2 runs (10 atoms, spin-polarised): 2.1 min (864 k-points) and 5.7 min (1,680 k-points) on 16 vCPUs (Intel Xeon)."]}}